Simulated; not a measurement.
{"formula": "SrBiPtO6", "space_group": "P312", "property": "Bader charges", "method": {"name": "r²SCAN, with Bader's analysis of the density", "program": "our DFT code", "known_error": "In our tests on over 100 crystals, our DFT code's and VASP's mean charges of an element differed by 0.01 e in the median, and by about 0.3 e at most, in perchlorates, where our DFT code's match a calculation with all the electrons."}, "notes": ["A Bader charge is not an oxidation state: in a salt it's usually smaller, and in an alloy it also counts how the atoms share the space.", "Our own script averages the atoms' charges, and gives any maximum of the density on a bond between two like atoms of a non-metal or metalloid to those atoms.", "Electrons between the atoms, as in an electride, count as an atom's unless the density has a maximum there.", "The values leave out spin–orbit coupling.", "The remaining notes are on the crystal's structure and ground state.", "Without a U, r²SCAN can turn an insulating oxide or halide with moments into a metal.", "The magnetic orders were compared without spin–orbit coupling, which is strong on Pt, and can change which is lowest.", "r²SCAN can give a metal moments that are too large, or that the real one lacks, and can choose the wrong order."], "caution": "The crystal's structure or ground state is in some doubt; see the notes after the results.", "values": {"mean_charges_e": {"Sr": 1.7, "Bi": 2.49, "Pt": 1.87, "O": -1.01}, "mean_basin_volumes_Å3": {"Sr": 17.8, "Bi": 13.7, "Pt": 11.7, "O": 15.4}}, "structure": {"cell": {"a": 5.427, "c": 5.317}, "sites": [["Sr", "1a", 0, 0, 0], ["Bi", "1d", "1/3", "2/3", 0.5], ["Pt", "1f", "2/3", "1/3", 0.5], ["O", "6l", 0.3767, 0.0229, 0.7074]], "relaxed_in": "r²SCAN", "starting_structure": "a calculated one from the Alexandria database"}, "ground_state": {"method": "r²SCAN", "program": "our DFT code", "energy_above_hull_meV_per_atom": 53, "magnetic_order": "ferromagnetic"}, "notes_on_the_results": {"notes": ["The remaining notes are on the crystal's structure and ground state.", "The Pt ions lie on a symmetry axis and, by a rough count from the net moment, may have their d level partly filled. Uniform strains that split it led to no clearly lower state, but no run started from a Jahn–Teller distortion that alternates from ion to ion. So r²SCAN could have missed a gap that needs such a distortion, or an order of the orbitals or charges.", "Spin–orbit coupling takes the ground state's density of states at the Fermi level from 0.43 to 0.57 per eV per atom."]}, "run_times": {"this_property": ["Our DFT code, r²SCAN single point with Bader charges (9 atoms, 768 k-points, spin-polarised): 55 s on 16 vCPUs (Intel Xeon)."]}}